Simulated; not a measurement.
{"formula": "NaGeAs3", "space_group": "P2_1/m", "property": "refractive index and optical absorption", "method": {"name": "r²SCAN+rVV10 by independent particles, moved to HSE06's gap, without excitons, local fields, phonons or spin–orbit coupling", "program": "dft", "known_error": "In our tests on 54 crystals with direct gaps over 1.2 eV, it missed the refractive index measured below the gap by 3% on average, while Abbe numbers were about a quarter too high, and absorption near the edge was often only half the measured."}, "notes": ["Coordinates of k are in the reciprocal axes of the conventional cell."], "caution": "The crystal's structure or ground state is in some doubt; see the notes after the results.", "structure": {"cell": {"a": 5.061, "b": 7.374, "c": 6.669, "beta": 104.13}, "sites": [["Na", "2e", 0.0211, 0.25, 0.0154], ["Ge", "2e", 0.4945, 0.25, 0.6969], ["As", "2e", 0.5395, 0.25, 0.3323], ["As", "4f", 0.1507, 0.002, 0.6757]], "relaxed_in": "r²SCAN+rVV10", "starting_structure": "a calculated one from the Alexandria database"}, "values": {"refractive_index_at_long_wavelengths": 3.33, "electronic_permittivity": 11.1, "refractive_index_at_589_nm": 3.64, "refractive_index_at_589_nm_by_polarisation": {"at 27° from c": 3.05, "at 41° from a": 3.82, "along b": 4.07}, "birefringence_at_long_wavelengths": 0.594, "birefringence_at_589_nm": 1.019, "abbe_number": null, "onset_of_direct_absorption_at_1_per_μm_eV": 0.94, "onset_above_band_gap_eV": 0.14, "onset_of_direct_absorption_at_10_per_μm_eV": 1.86, "direct_absorption_at_589_nm_per_μm": 15, "efficiency_of_an_ideal_solar_cell_0.5_μm_thick_by_direct_absorption_percent": 24.0}, "ground_state": {"method": "r²SCAN+rVV10", "program": "dft", "energy_above_hull_meV_per_atom": 29, "magnetic_order": "none"}, "notes_on_the_results": {"notes": ["Every transition is moved up by 0.34 eV, which makes the least direct gap 0.93 eV, as in HSE06. The band gap in HSE06 is 0.80 eV, and without phonons nothing is absorbed between the two.", "The transition across r²SCAN+rVV10's least direct gap, at the zone-boundary point k = (0, 0, 0.5), is allowed: its Kane energy 2|p|²/m is 1.90 eV, as a mean over polarisations.", "Some polarisation reaches 1 per μm at 0.93 eV, and at 1.65 eV all of them do, a spread of 0.73 eV. The first polarisation lies at 32° from a and the last along b, 90° apart.", "Up to 8 eV, the mean ε₂, smoothed by 0.1 eV, has a peak of 15 at 4.2 eV.", "Light of 589 nm lies above the direct gap, so the index there is the real part of a complex one, which we haven't tested and which can change fast with the wavelength. The mean index doesn't rise from 656 nm to 486, where it is 3.85 and 3.68, so it has no Abbe number.", "Sunlight (AM1.5G) offers 54.3 mA/cm² above the band gap of 0.80 eV, of which a film 500 nm thick on a mirror, with no reflection at its front, absorbs 50.3 by direct transitions. With only the radiative loss of a perfect absorber with that gap, a film's efficiency would be 24.0%.", "The onsets share the error of HSE06's gap. In our tests on 27 semiconductors to which it gave under 1 eV, HSE06 missed the measured gap by 0.2 eV on average.", "The remaining notes are on the crystal's structure and ground state.", "In r²SCAN+rVV10, a gap as narrow as this crystal's is often half the real one, or less."]}, "run_times": {"this_property": ["HSE06 single point with band energies (10 atoms, 72 k-points, bands at 7 k-points): 37 s on 16 vCPUs (Intel Xeon).", "r²SCAN+rVV10 single point with independent-particle optics (10 atoms, 144 k-points, 72-point k-mesh for the optics, 113 bands, k·p interpolation between the k-points): 1.8 min on 4 vCPUs (Intel Xeon).", "r²SCAN+rVV10 single point with independent-particle optics (10 atoms, 144 k-points, 1 k-point for the optics, 16 empty bands): 38 s on 4 vCPUs (Intel Xeon).", "Together these used 20 vCPU-minutes."]}}